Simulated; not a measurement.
{"formula": "WMo", "space_group": "Pm-3m", "property": "relaxed structure and formation energy", "method": {"name": "r²SCAN", "program": "dft", "known_error": "On alloys and other crystals with few anions or none in our tests, it missed measured formation enthalpies by 0.05 eV per atom and volumes by 1.5% on average."}, "notes": ["A learned potential took the relaxation's first steps, and DFT finished it. No distortion of lower symmetry was looked for, except any that an order of spins or orbitals brings, so the crystal may be unstable against one.", "The values with spin–orbit coupling rest on a further run, with no atom moved. All the others leave it out.", "The hull is built from a list of measured and predicted phases of these elements, in the same method. Most of those were relaxed by a learned potential and then loosely by DFT, which in a few left the potential's cell as it was.", "In our tests the cohesive energies of 22 transition metals missed by 0.4 eV per atom on average, and a compound carries its elements' errors in proportion.", "The states at the Fermi level are averaged over about 0.1 eV.", "The formation energy is relative to bcc W and bcc Mo."], "values": {"formation_energy_eV_per_atom": -0.008, "energy_above_hull_meV_per_atom": 0, "cohesive_energy_eV_per_atom": 6.81, "band_gap_eV": 0.0, "states_at_fermi_level_per_eV_per_atom": 0.45, "unenhanced_sommerfeld_coefficient_mJ_per_K2_per_mol_of_atoms": 1.07, "density_g_per_cm3": 14.74, "volume_Å3_per_atom": 15.76, "magnetic_order": "none", "formation_energy_with_spin_orbit_eV_per_atom": 0.0, "band_gap_with_spin_orbit_eV": 0.0, "states_at_fermi_level_with_spin_orbit_per_eV_per_atom": 0.43, "dimensions_of_bonding": 3, "is_polar": false, "nearest_neighbours_Å": {"W–Mo": 2.74}, "neighbours": {"W": "8 Mo at 2.74 Å and 6 W at 3.16 Å", "Mo": "8 W at 2.74 Å and 6 Mo at 3.16 Å"}, "lowest_mixture_of_other_formulas": [{"formula": "W7Mo", "space_group": "R-3m", "share_of_atoms": 0.5, "formation_energy_eV_per_atom": -0.003, "structure_is_from": "Alexandria"}, {"formula": "WMo7", "space_group": "R-3m", "share_of_atoms": 0.5, "formation_energy_eV_per_atom": -0.001, "structure_is_from": "Alexandria"}], "energy_above_that_mixture_meV_per_atom": -6}, "structure": {"cell": {"a": 3.159}, "sites": [["W", "1a", 0, 0, 0], ["Mo", "1b", 0.5, 0.5, 0.5]], "relaxed_in": "r²SCAN", "before_relaxation": {"source": "a calculated one from the Open Quantum Materials Database", "space_group": "Pm-3m", "cell": {"a": 3.173}, "sites": [["W", "1a", 0, 0, 0], ["Mo", "1b", 0.5, 0.5, 0.5]]}}, "notes_on_the_results": {"notes": ["Another structure of this formula, one from the Materials Project in space group Cmmm, lies 7 meV per atom above the crystal.", "The relaxed crystal is itself among the listed phases, one from OQMD.", "No lower state came from starting with parallel spins."]}, "run_times": {"relaxation_and_ground_state": ["The learned potential PET-MAD, first guess at the structure, which DFT may not use (2 atoms): 14 s on 4 vCPUs (Intel Xeon).", "r²SCAN single point, 4 runs (2 atoms): from 2 s (13×13×13 k-mesh, light settings) to 9 s (13×13×13 k-mesh, spin-polarised, light settings) on 4 vCPUs, summing to 18 s.", "r²SCAN relaxation, 2 runs (2 atoms): 9 s (2,916 k-points, 5 steps) and 17 s (6,912 k-points, 4 steps) on 4 vCPUs (Intel Xeon).", "r²SCAN single point with band energies (2 atoms, 1,372 k-points, bands at 231 k-points): 3 s on 4 vCPUs (Intel Xeon).", "r²SCAN single point with density of states (2 atoms, 4,394 k-points): 3 s on 4 vCPUs (AMD EPYC).", "r²SCAN+SOC single point with density of states (2 atoms, 4,394 k-points): 13 s on 4 vCPUs (AMD EPYC).", "Together these used 5.1 vCPU-minutes."]}}